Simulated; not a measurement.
{"formula": "Ti2V4C3S3", "space_group": "C2/c", "property": "plasma frequency and Fermi velocity", "method": {"name": "r²SCAN", "program": "The DFT code and BoltzTraP2 26.3.1", "known_error": "In our tests on 28 metals, its plasma frequencies missed the measured ones by 13% in the median and were mostly too high, most of all in the magnets Fe and FeSn, at 1.7 and 2.6 times the measured."}, "notes": ["BoltzTraP2 interpolated the bands from 1514 irreducible k-points. The sums over the Fermi surface are at 300 K, without spin–orbit coupling. The plasma frequency is Drude's, unscreened. All electrons are taken to have one mean free path λ, which isn't calculated. Correlations that make electrons heavier are left out.", "These are the figures of the magnetic order that is given, and can change much with that order."], "caution": "The crystal's structure or ground state is in some doubt; see the notes after the results.", "structure": {"cell": {"a": 9.486, "b": 5.481, "c": 11.255, "beta": 106.27}, "sites": [["Ti", "8f", 0.0503, 0.0833, 0.8991], ["V", "8f", 0.1145, 0.4185, 0.0922], ["V", "8f", 0.2183, 0.4159, 0.4077], ["C", "4c", 0.25, 0.25, 0], ["C", "8f", 0.0831, 0.2503, 0.5], ["S", "4e", 0, 0.5737, 0.25], ["S", "8f", 0.1715, 0.0886, 0.2497]], "relaxed_in": "r²SCAN", "starting_structure": "a calculated one from the Open Quantum Materials Database"}, "values": {"plasma_frequency_eV": 2.01, "rms_fermi_velocity_1e5_m_per_s": 2.12, "resistivity_times_mean_free_path_1e-16_ohm_m2": 26.8, "lowest_plasma_frequency_eV": 1.31, "highest_plasma_frequency_eV": 2.29, "resistivity_times_mean_free_path_along_best_axis_1e-16_ohm_m2": 20.9, "resistivity_times_mean_free_path_along_worst_axis_1e-16_ohm_m2": 56.5}, "ground_state": {"method": "r²SCAN", "program": "dft", "energy_above_hull_meV_per_atom": 68, "magnetic_order": "antiferromagnetic", "kind_of_order_is_decided_in_this_method": false}, "notes_on_the_results": {"notes": ["The plasma frequency is 2.29 eV along b, 2.28 at 2° from a and 1.31 at 2° from the normal to the ab plane, with a root mean square of 2.01. On their own k-mesh, these sums have 0.41 states per eV and atom at the Fermi level.", "The resistivity times λ is 20.9 × 10⁻¹⁶ Ω m² along b, 21.5 along a and 56.5 normal to the ab plane, with a harmonic mean of 26.8.", "The remaining notes are on the crystal's structure and ground state.", "The magnetic order is undecided, since the lowest states are too close to rank with confidence. Only some starts reach its moments, and DFT often gives such a metal moments that the real one lacks, so this one's may not be real."]}, "run_times": {"this_property": ["r²SCAN single point with band energies, 11 runs (24 atoms, 324 k-points, spin-polarised): from 1.8 min (bands at 302 k-points) to 7.0 min (bands at 379 k-points) on 16 vCPUs, summing to 48 min.", "BoltzTraP2, band interpolation and Boltzmann transport, 4 runs (24 atoms, 24 bands): from 4 s (85 irreducible k-points) to 13 s (1,514 irreducible k-points) on 4 vCPUs (AMD EPYC), summing to 28 s.", "Together these used 13 vCPU-hours."]}}